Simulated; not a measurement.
{"film": "amorphous InGaZnO₄ of low density (4.75 g/cm³)", "defect": "an oxygen vacancy", "series": "Oxygen vacancies in amorphous InGaZnO₄ of low density (4.75 g/cm³), from site to site", "method": "Plane-wave PAW DFT in our DFT code, at the one k-point (¼, ¼, ¼) and at the film's own fixed lattice. r²SCAN found the structures, with the middle of a smooth cutoff at 330 eV in the searches and then at 540 eV. HSE06, DD-PBE0 and HISS are single points at those structures, at 510 eV. DD-PBE0 has 1/ε∞ = 0.337 of exact exchange, by the film's calculated ε∞, and HISS is a double range-separated hybrid. An even number of electrons was relaxed without spin, and then tested for a lower magnetic state in r²SCAN, but in the hybrids only at saddles with a narrow gap. \"HSE06, relaxed\" is no single point, but has each structure converged again in HSE06. At each charge DFT relaxed starting structures about the site, and for a full shell that stayed there a learned potential proposed more. The lowest form at the site was taken, which needn't be the lowest in the cell. Where hops were searched, it then settled, step by step, into any lower minimum that it reaches with its electrons kept, either over less than 0.2 eV or, if that minimum is no hop away, by a way no higher than its lowest hop. Values are for the settled form unless they say otherwise. A vacancy lies at that O site of the perfect film which is left over when all O are matched to those by the least movement, so it can move while trapped electrons stay on some of the same metals. An ionised one often settles at another site, and its main level then includes that move. Annealing, which wasn't done, would let an ionised one find lower sites and the glass close up further about it, and so raise its levels. A formation energy has the Fermi level at the conduction edge, counts O from ½O₂ and H from ½H₂ at rest, and has Kumagai and Oba's correction for a charge's images. A level (q/q′) is the Fermi level at which those charges tie. Levels are counted from the same method's conduction edge in the perfect cell, with its atoms at rest, so a negative one is in the gap and a positive one in the band. That edge is at Γ, from a 2×2×2 mesh. Electrons that spread over more than a quarter of the atoms are the band's, and give no value. Atoms' shares and charges, lengths and harmonic wavenumbers are r²SCAN's. A free energy adds the ideal gas and three modes for each atom that comes or goes, and no other change in the film's vibrations or edges. To see whether the glass itself had relaxed, each full shell's form was undone, with any missing O put back in the best of up to 25 holes. A form one hop away wasn't, and may include such a gain. It's the end of one of the lowest few hops, and others may end lower. In, Ga and Zn count as bonded to O within 2.65, 2.35 and 2.5 Å, and to H within 2.45, 2.2 and 2.25. A bond to O is broken or made if it passes that by 0.15 Å on both sides. Coordinates are in Å from the O, the vacant site, the H or the middle of two H.", "film's_making": "The film is modelled by 8 cubic, periodic and stoichiometric cells of 168 atoms, with no surface and no hydrogen of their own. A learned potential cooled each from a melt, at 10 K/ps from 1,900 to 700 K, in a swollen box that it then released, which left it less dense, with wider voids. r²SCAN relaxed the cells to zero pressure, though a cube keeps a shear stress of about 1 GPa, and aged them: it put a vacancy (neutral, and +2) or a proton at each O, or a hydride beside each metal atom, relaxed, undid that and relaxed again, and kept any form that was over 0.04 eV lower with no O–O or metal–metal bond. A wider search can still find lower ones. A sputtered or ALD film isn't made so, and its structure may differ.", "known_errors": "At 34 sites r²SCAN's search was repeated with twice the effort and another seed. Of their 60 forms, 49 kept their energy within 0.05 eV. Seven came out lower, by up to 0.4 eV (about 30% of r²SCAN's gap), and four higher, by up to 0.75. Forms in five compositions were relaxed again in cells eight times as large, in r²SCAN at the lower cutoff and with no new search. Some bare vacancies then gave their electrons to the band, and fell by 0.4 to 1.5 eV (30% of r²SCAN's gap or more), so the small cell can hold forms that a film wouldn't. They were all three neutral ones whose filled level lay within 0.3 eV of the conduction edge, three of 13 from there to 0.7, and seven of nine at +1 within 0.6, but none of 13 deeper forms. With electrons kept at the defect, 39 levels moved by 0.05 eV (root mean square; 4% of that gap), and 81 formation energies by 0.06, but 20 others, in which more than five atoms move over 0.5 Å, by 0.18 (15%). At the same structures, 16 r²SCAN levels differed in VASP by 0.04 eV, and 40 formation energies by 0.07 (root mean squares; 3 and 5% of the gap). From each method's conduction edge, 29 levels lay on average 0.57 eV higher in r²SCAN than in the RPA with G₀W₀'s edge, and 0.40 higher in HSE06 (19 and 14% of G₀W₀'s gap). DD-PBE0's and HISS's differed from the RPA's by 2 and 5% of it (root mean squares), though their gaps are 17% wider. Where the ionised vacancy barely stays at its site, how far it settles depends on the search. ", "lab_check": "We found no measured thermodynamic level or formation energy of this defect in an amorphous film, so those and their trends with composition are unchecked. In crystalline ZnO, each method makes the vacancy deep, with no stable +1 charge, as is observed. Its filled level's depth there was 32% (1.0 eV) less than its absorption peak's energy in HSE06, which misses our bar of 0.8 eV, and 9 to 11% less in DD-PBE0 and HISS. With no bar set, 53 neutral vacancies' filled levels in amorphous InGaZnO₄ were compared with the mean optical depths of states in two sorts of transistor, which were put down to vacancies only by comparison with DFT. On average HSE06's were 17 and 31% too shallow, DD-PBE0's 36 and 13% too deep, and HISS's within 15%. HSE06's gap of amorphous InGaZnO₄ is 21% under measured ones, and DD-PBE0's and HISS's are 8 to 9% over.", "cell": {"atoms": "In24 Ga24 Zn24 O96", "side_Å": 13.91, "film's_density_g/cm³": 4.75}, "site": "cell 2, site 135 (GaZn2), an O that was chosen at random, apart from its cell's others", "that_O_in_the_perfect_film": {"its_metals_(and_how_many_O_each_has)": "Ga at 1.80 Å (4 O), Zn at 1.91 Å (4 O), Zn at 2.10 Å (4 O)", "Bader_charge_e": -1.29, "electron's_potential_energy_over_the_mean_at_O_eV": 0.09, "atoms_within_3.5_Å_xyz": "O 0.00 0.00 0.00; Ga -0.30 0.29 -1.75; Zn -1.47 -0.07 1.22; Zn 1.83 0.90 0.49; O 1.10 2.64 -0.04; In -0.98 2.84 -0.15; O -1.86 -0.60 -2.36; O 1.24 0.67 -2.72; O -1.97 1.87 1.45; O -0.83 2.07 -2.15; O -2.95 -1.21 0.51; O 2.53 0.06 2.15; O 3.29 0.26 -0.66"}, "cell's_gap_eV": {"r²SCAN": 1.58, "HSE06": 2.71, "DD-PBE0": 4.26, "HISS": 3.59, "HSE06, relaxed": 2.72}, "calculated_static_permittivity_in_the_correction": 8.0, "charges": [{"charge": "+2", "starting_structures": "27, of which 4 went to another place or bonding", "film's_change": {"furthest_move": "Zn by 0.92 Å", "move_over_0.5_Å": "2 Zn, 2 O and 2 Ga", "bonds_broken": "1 Ga–O and 1 Zn–O", "bonds_made": "1 Ga–O and 1 Zn–O"}, "atoms_within_3.5_Å_xyz": "Ga -0.27 0.21 -2.44; Zn -2.33 -0.02 1.56; Zn 2.40 1.42 0.63; O 1.13 2.72 -0.05; In -0.95 2.81 -0.17; O -0.41 2.01 -2.17; O -1.95 1.83 1.44; O -1.92 -0.54 -2.38; O 1.35 -0.21 -2.84; O 2.60 0.11 2.13; O -3.10 -1.28 0.46; O 3.35 0.30 -0.63", "formation_energy_eV": {"r²SCAN": 4.94, "HSE06": 5.29, "DD-PBE0": 6.67, "HISS": 6.29, "HSE06, relaxed": 5.33}, "of_which_the_images'_correction_in_r²SCAN_eV": 0.54, "a_lower_form_one_hop_away": {"hop": "the vacancy moves", "barrier_in_r²SCAN_eV": 0.48, "formation_energy_eV": {"r²SCAN": 3.6, "HSE06": 3.8, "DD-PBE0": 5.09, "HISS": 4.65, "HSE06, relaxed": 3.84}}}, {"charge": "+1", "starting_structures": "3, of which 1 gave electrons to the conduction band", "trapped_electrons": {"of_the_highest_filled_level": "Ga with 3 O has 43% (and gains 0.59 e), Zn with 3 O has 5% (and gains 0.08 e)", "closest_of_those_metals": "Ga–Zn at 3.64 Å, against 3.22 in the perfect film"}, "film's_change": {"furthest_move": "Zn by 0.72 Å", "move_over_0.5_Å": "2 Zn", "bonds_made": "1 Zn–O"}, "trapped_electrons'_Kohn–Sham_level_eV": {"r²SCAN": -1.42, "HSE06": -2.05, "DD-PBE0": -3.42, "HISS": -2.65, "HSE06, relaxed": -2.06}, "formation_energy_eV": {"r²SCAN": 4.34, "HSE06": 4.51, "DD-PBE0": 5.22, "HISS": 5.12, "HSE06, relaxed": 4.53}, "of_which_the_images'_correction_in_r²SCAN_eV": 0.16}, {"charge": "0", "starting_structures": "29", "trapped_electrons": {"of_the_highest_filled_level": "Ga with 3 O has 25% (and gains 0.80 e), Zn with 3 O has 19% (and gains 0.37 e)", "closest_of_those_metals": "Ga–Zn at 2.55 Å, against 3.22 in the perfect film"}, "film's_change": {"furthest_move": "Zn by 0.70 Å", "move_over_0.5_Å": "1 Zn", "bonds_made": "1 Zn–O"}, "atoms_within_3.5_Å_xyz": "Ga -0.41 0.29 -1.41; Zn -1.38 0.00 0.93; Zn 2.31 1.37 0.69; O 1.17 0.67 -2.46; O 1.07 2.66 0.00; O -0.91 2.07 -2.09; In -1.03 2.91 -0.15; O -1.99 1.89 1.42; O -1.88 -0.62 -2.38; O -2.97 -1.20 0.47; O -1.53 -0.36 2.85; O 2.61 0.11 2.19; O 3.42 0.36 -0.56", "trapped_electrons'_Kohn–Sham_level_eV": {"r²SCAN": -1.3, "HSE06": -1.98, "DD-PBE0": -3.31, "HISS": -2.52, "HSE06, relaxed": -1.98}, "formation_energy_eV": {"r²SCAN": 3.35, "HSE06": 3.23, "DD-PBE0": 3.35, "HISS": 3.56, "HSE06, relaxed": 3.23}}], "level_(+2/0)_from_the_conduction_edge_eV": {"r²SCAN": -0.8, "HSE06": -1.03, "DD-PBE0": -1.66, "HISS": -1.36, "HSE06, relaxed": -1.05}, "that_level_with_the_lower_forms_one_hop_away_eV": {"r²SCAN": -0.13, "HSE06": -0.29, "DD-PBE0": -0.87, "HISS": -0.54, "HSE06, relaxed": -0.31}, "stable_charge_at_the_conduction_edge,_before_any_hop": {"r²SCAN": "0", "HSE06": "0", "DD-PBE0": "0", "HISS": "0", "HSE06, relaxed": "0"}, "those_methods_agree_on_it": true, "levels_with_every_charge_at_the_chosen_site_eV": {"(+2/+1)": {"r²SCAN": -0.59, "HSE06": -0.78, "DD-PBE0": -1.45, "HISS": -1.17, "HSE06, relaxed": -0.8}, "(+1/0)": {"r²SCAN": -1.0, "HSE06": -1.28, "DD-PBE0": -1.87, "HISS": -1.56, "HSE06, relaxed": -1.3}}, "correlation_energy_U_there,_the_second_electron's_level_less_the_first's_eV": {"r²SCAN": -0.41, "HSE06": -0.5, "DD-PBE0": -0.42, "HISS": -0.39, "HSE06, relaxed": -0.49}, "note_on_the_runs": "A run of rough relaxations has up to four, with the time of all and the steps of the longest.", "run_times": ["rough r²SCAN relaxations of a search, in our DFT code, 26 runs (167 to 168 atoms): 75 to 859 s each on 8 vCPUs (AMD EPYC, Intel Xeon).", "relaxations with a learned potential, and not DFT, 2 runs (167 atoms): 10 to 11 s each on one shared H100.", "r²SCAN relaxation and single point, in our DFT code, 3 runs (167 atoms): 266 to 745 s each on 8 vCPUs (AMD EPYC).", "single points in HSE06, DD-PBE0, HISS, with the search for lower states, in our DFT code, 3 runs (167 to 168 atoms): 39 to 48 s each on one H200.", "HSE06 relaxation and single point, in our DFT code, 3 runs (167 to 168 atoms): 22 to 23 s each on one H200.", "single points in HSE06, DD-PBE0, HISS, with the search for lower states, in our DFT code (167 atoms): 157 s on one H100.", "HSE06 relaxation and single point, in our DFT code (167 atoms): 68 s on one H100.", "the molecule O₂ in each method, in our DFT code (2 atoms): 75 s on one H200.", "r²SCAN force constants by finite differences, in our DFT code (168 atoms): 310 s on 8 vCPUs (AMD EPYC).", "rough r²SCAN relaxations of a search, in our DFT code (168 atoms): 14 s on one H200.", "r²SCAN relaxation and single point, in our DFT code (168 atoms): 16 s on one H200.", "single points in r²SCAN, HSE06, DD-PBE0, HISS, with the search for lower states, in our DFT code (168 atoms): 138 s on one H200.", "single points in HSE06, with the search for lower states, in our DFT code (168 atoms): 42 s on one H200."]}